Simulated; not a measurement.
{"title": "A matched pair for the selective deposition of HfO₂: HfCl₄, with no inhibitor, on H-covered Co and on SiO₂", "precursor": "HfCl₄ [hafnium tetrachloride]", "series": ["Selective deposition: HfCl₄ [hafnium tetrachloride], with no inhibitor, on two surfaces. The first is each member in turn, and the second is amorphous SiO₂ with 4.1 OH per nm²", "Selective deposition: each precursor, with no inhibitor, on two surfaces. The first is Co(0001), with a full layer of H in fcc hollows, and the second is amorphous SiO₂ with 4.1 OH per nm²"], "method": "Plane-wave PAW DFT, on periodic slabs. Learned potentials quenched any glass and proposed the poses and paths, and r²SCAN+rVV10 refined the lowest, so it gives the structures, bond lengths and charges. The other functionals' energies are single points on those structures, with hybrids only where the slab has a gap. A lower pose or path may exist, and only a few sorts of first reaction were searched.", "known_errors": "Such calculations failed our test of whether they predict a measured selectivity. A kinetic rule, which we fixed beforehand, turned their energies into a call of growth on one surface, on the other, or with no selectivity. It was right for 22 of 50 published cases (44%), where always saying “no selectivity” is right for 25. Of the 25 selective cases it got 6 and had 3 backwards, and it called 9 of the other 25 selective. Where all the functionals agreed it was right for 19 of 38. On 24 further cases it got 11, as does that same guess. This tests the slabs, the energies and that rule together, and says nothing of any one energy's accuracy. The simpler comparisons of rates that are given here weren't tested themselves, and neither they nor the methods' agreement should be read as a forecast of whether or where a film grows. Each surface is one small, ideal patch, which is taken to stay as it is. A rate is that of the most reactive site that was found, however scarce, so a face with few such sites can seem as reactive as one with many. Steps, grain boundaries, dirt, later reactions, the precursor's decomposition in the gas and the growth of nuclei are left out, so a ratio of first steps' rates isn't a film's selectivity. This method's transition states missed our check against measurements: r²SCAN+rVV10 put 18 of 19, mostly of small molecules on silicon and metals, lower against the gas than experiments do, and was off by 0.38 eV on average (76% of their mean size, or 3.7 decades in a rate at 250 °C), and rev-vdW-DF2 by 0.30 eV (59%). A second check judged r²SCAN+rVV10's mean errors by pass marks that we fixed beforehand. Its measurements are mostly of small molecules, and its desorptions mostly of weakly bound ones, near 200 K. The 55 free-energy barriers to desorption from metals were 22% off, mostly too high, which passes, but is no better than guessing one value for all (rev-vdW-DF2 was 30% off, mostly too low, and misses). Without Au and Ag r²SCAN+rVV10's error is 32%, which would miss. The 31 on bare oxides and graphite were 18% off, which passes (rev-vdW-DF2 was 29% off, and misses). The 20 prefactors of desorption were 1.5 decades off, mostly too high, which only just passes, but is no better than guessing one value for all. The 16 free-energy barriers to a first reaction on metals were 26% off, mostly too low, which misses (rev-vdW-DF2 was 26% off, mostly too low, and misses). The 14 free-energy barriers to a layer's decomposition on metals were 51% off, mostly too high, which misses, and is no better than guessing one value for all (rev-vdW-DF2 was 50% off, and misses). The worst was four times too high, in a perfect layer that left its fragments no free site, and 3 more layers gave no value. The 10 chances that a precursor reacts at a collision were 4.2 decades off, too high in 8, which misses, and is no better than guessing one value for all (rev-vdW-DF2 was 4.0 decades off, too high in 8, and misses). About half of those references are our estimates from the dose that saturates a face, whereas the calculation is for its best site. The 12 chances that H₂ or CH₄ reacts at a collision with a metal were 1.6 decades off, too high in 12, which passes (rev-vdW-DF2 was 1.0 decades off, too high in 10, and passes). The 43 full layers' densities were 27% off, which misses. On metals the outcome was right for 42 of 43 molecules that react on heating, and 18 of 27 that leave whole, which misses. Another 5 of its slowest cases hadn't ended. No rate was checked for a precursor of Mo, Ru or Hf, on a native oxide, or for any precursor on a layer. The SiO₂ slab isn't in its lowest form. The values here count from the slab as it was prepared, unless they say otherwise.", "definitions": "Energies are electronic ones, in eV, with no zero-point term. A binding energy, a top and a reaction energy count from the surface and the molecule apart, and are negative where they lie lower. A reaction's top is its highest saddle, or what stands in for one, and its products may lie higher still. Its barrier is that top above the whole molecule's bound state, as it's given. No barrier was searched between that state and the gas or a path's start, so the desorption barrier is taken as the binding's size. A reaction's values are those of the site where its path was followed, and its product may lie lower at another. A table of the fastest reaction's rates takes each method's own fastest at each temperature. A star marks what is bound to the surface, and ·H a molecule or ligand that has taken up a hydrogen.", "rates": {"about": "Rates are by transition-state theory, from each named method's energies on r²SCAN+rVV10's structures, with a value for each temperature. The spread is the range of the methods' logarithms. rev-vdW-DF2 and optB88-vdW are close kin, so their agreement shows little. Gases are ideal, with their translation, rigid rotation, symmetry number and spin. Calculated vibrations are r²SCAN+rVV10's harmonic ones, of the whole molecule and of the surface's light atoms that it engages. A small imaginary one counts as real, and any under 50 cm⁻¹ is raised to that. Every site is taken to cover 0.2 nm², to match the calculated one, to ignore its neighbours and to trap each molecule that strikes it while it's empty. Desorption follows from that by detailed balance. “At once” marks a constant over kT/h, about 10¹³ s⁻¹, where this theory fails and no spread is given. A reaction's rate is how fast an unreacted site is converted for good, if that were its only reaction. A product can fall back until its by-product leaves, or until a further step uses it up, which is assumed to take a second. Only the time that a site spends unreacted is counted, so a rate can exceed that step's. The rate includes the wait for a molecule, so it can't exceed the collisions, and methods that all reach that limit may still differ on the barrier. Tunnelling, other conformers and a weakly bound molecule's free gliding are left out, so the spread isn't the whole error. These are single steps on an ideal face, and not rates of growth.", "celsius": [150, 250, 350], "pressures_Pa": {"precursor": 10}}, "surfaces": {"H-covered Co": {"is": "Co(0001), with a full layer of H in fcc hollows", "work_function_eV": {"r²SCAN+rVV10": 4.83}}, "SiO₂": {"is": "amorphous SiO₂ with 4.1 OH per nm²", "note": "This is one patch of 1.5 nm² of one glass, whose sites differ from each other and from other patches'. It has strained small rings, and hollows about 5 Å deep.", "slab's_band_edges_from_the_vacuum_eV": {"r²SCAN+rVV10": {"highest_filled": -8.15, "lowest_empty": -1.93}, "HSE06-D3(BJ)": {"highest_filled": -9.09, "lowest_empty": -1.75}}}}, "precursor_on_the_clean_surfaces": {"H-covered Co": {"cell": "0.84 nm², 80 atoms before the gas, 3×3 k-points and 510 eV", "doubts": ["A ligand's leaving with one of the face's H wasn't among the sorts that were searched, and its top might be lower."], "whole_molecule": {"held_by": "no bond or hydrogen bond, going by distances", "shortest_distances_Å": {"its Hf to the face's H": 3.57}, "bader_charge_of_the_bound_molecule_e": -0.02, "binding_energy_eV": {"r²SCAN+rVV10": -0.48, "rev-vdW-DF2": -0.41, "optB88-vdW": -0.56, "spread": "0.15 eV (31%)"}, "vibrations": "calculated", "desorption": {"log10_prefactor_per_second_at_250_C": 16.1, "log10_rate_constant_per_second": {"r²SCAN+rVV10": [11.6, 12.5, 13.1], "rev-vdW-DF2": [12.6, "at once", "at once"], "optB88-vdW": [10.8, 11.8, 12.5], "spread": [1.8, null, null]}}}, "fastest_reaction_by_r²SCAN+rVV10_at_250_C": {"equation": "HfCl₄ → HfCl₃* + Cl*", "doubts": ["Some of these results are doubtful; see the notes after them."], "sort": "scission of its Hf–Cl bond", "lengths_at_its_top_Å": {"Hf–Cl, parting": 3.28}, "bader_charge_of_the_gas's_atoms_at_its_end_e": -0.05, "barrier_eV": {"r²SCAN+rVV10": 0.67, "rev-vdW-DF2": 0.87, "optB88-vdW": 0.99, "spread": "0.32 eV (48%)"}, "top_eV": {"r²SCAN+rVV10": 0.18, "rev-vdW-DF2": 0.47, "optB88-vdW": 0.43, "spread": "0.29 eV (161%)"}, "reaction_energy_eV": {"r²SCAN+rVV10": 0.1, "rev-vdW-DF2": 0.46, "optB88-vdW": 0.41, "spread": "0.36 eV (360%)"}, "vibrations": "calculated", "log10_prefactor_per_second_at_250_C": 11.4, "notes_on_the_results": {"doubts": ["By r²SCAN+rVV10 at 250 °C its product mostly falls back, so its rate rests on the assumed further step, and would be higher if that is quicker, as when its parts move apart on the metal or one of them desorbs.", "One of its bonds parts where no saddle was located, so its saddle is that of another stage."]}}, "log10_rate_of_the_fastest_reaction_per_site_per_second": {"r²SCAN+rVV10": [-15.2, -14.8, -14.4], "rev-vdW-DF2": [-19.5, -18.2, -17.3], "optB88-vdW": [-18.9, -17.7, -16.9], "spread": [4.3, 3.4, 2.9]}}, "SiO₂": {"cell": "1.45 nm², 101 atoms before the gas, 1×1 k-points and 540 eV", "whole_molecule": {"held_by": "2 bonds between its Hf and the face's O and 2 hydrogen bonds between its Cl and the face's H", "shortest_distances_Å": {"its Hf to the face's O": 2.32, "its Cl to the face's H": 2.36}, "its_most_stretched_bond": "Hf–Cl, by 6%", "bader_charge_of_the_bound_molecule_e": -0.04, "binding_energy_eV": {"r²SCAN+rVV10": -1.32, "rev-vdW-DF2": -1.03, "optB88-vdW": -1.28, "HSE06-D3(BJ)": -1.36, "ωB97M-V": -1.44, "spread": "0.41 eV (31%)"}, "vibrations": "calculated", "desorption": {"log10_prefactor_per_second_at_250_C": 17.4, "log10_rate_constant_per_second": {"r²SCAN+rVV10": [3.0, 5.7, 7.6], "rev-vdW-DF2": [6.4, 8.5, 9.9], "optB88-vdW": [3.5, 6.2, 8.0], "HSE06-D3(BJ)": [2.5, 5.4, 7.3], "ωB97M-V": [1.6, 4.6, 6.7], "spread": [4.8, 3.9, 3.2]}}}, "fastest_reaction_by_r²SCAN+rVV10_at_250_C": {"equation": "O–H* + HfCl₄ → O–HfCl₃* + HCl", "sort": "exchange of its Cl with the face's O–H", "lengths_at_its_top_Å": {"O–H, parting": 1.39, "H–Cl, forming": 1.43, "Hf–O, forming": 2.1}, "barrier_eV": {"r²SCAN+rVV10": 0.59, "rev-vdW-DF2": 0.57, "optB88-vdW": 0.59, "HSE06-D3(BJ)": 0.63, "ωB97M-V": 0.72, "spread": "0.15 eV (25%)"}, "top_eV": {"r²SCAN+rVV10": -0.73, "rev-vdW-DF2": -0.47, "optB88-vdW": -0.69, "HSE06-D3(BJ)": -0.73, "ωB97M-V": -0.72, "spread": "0.26 eV (36%)"}, "reaction_energy_with_the_by_product_in_the_gas_eV": {"r²SCAN+rVV10": -0.56, "rev-vdW-DF2": -0.43, "optB88-vdW": -0.59, "HSE06-D3(BJ)": -0.66, "ωB97M-V": -0.67, "spread": "0.24 eV (43%)"}, "desorption_barrier_of_the_by_product_eV": {"r²SCAN+rVV10": 0.5, "rev-vdW-DF2": 0.4, "optB88-vdW": 0.49, "HSE06-D3(BJ)": 0.43, "ωB97M-V": 0.49, "spread": "0.10 eV (20%)"}, "vibrations": "calculated", "log10_prefactor_per_second_at_250_C": 12.5}, "log10_rate_of_the_fastest_reaction_per_site_per_second": {"r²SCAN+rVV10": [4.2, 4.1, 4.0], "rev-vdW-DF2": [4.1, 3.7, 3.1], "optB88-vdW": [4.2, 4.1, 4.0], "HSE06-D3(BJ)": [4.2, 4.1, 4.0], "ωB97M-V": [4.1, 4.1, 4.0], "spread": [0.1, 0.4, 0.9]}}}, "comparison": {"about": "These are calculated steps on ideal slabs, and no forecast of whether or where a film grows, even where the methods agree. A rule that we built on such steps called 22 of 50 published cases of selective deposition rightly (44%), where always saying “no selectivity” gets 25. What follows comes from the same states as the rates above. The precursor's uptake is how often an empty site gains it for at least a second. Where the bound molecule stays that long, every collision is assumed to count, less any that a calculated saddle before that state turns back. Otherwise it's the collisions times the chance of its likeliest reaction that leaves its central atom there. It has a range where a product can fall back or carry that atom off, or where the whole molecule, if it ignored its neighbours, would fill most sites but leaves within a second, as the further step that uses that state up takes a second or no time. Where r²SCAN+rVV10 has a by-product leave within that second, its calculated exit is the further step, and gives no range.", "log10_of_the_precursor's_uptake_on_H-covered Co_over_that_on_SiO₂": {"r²SCAN+rVV10": ["-19.3 to -8.2", "-18.9 to -7.5", "-18.5 to -7.0"], "rev-vdW-DF2": ["-23.6 to -11.5", "-21.9 to -9.8", "-20.4 to -8.3"], "optB88-vdW": ["-23.0 to -11.1", "-21.8 to -9.9", "-21.0 to -9.0"], "spread": [4.3, 3.0, 2.5]}, "at_250_C": "By r²SCAN+rVV10, on H-covered Co the precursor is taken up by reacting (HfCl₄ → HfCl₃* + Cl*), at under 10^-10 s⁻¹, or at about 10^-3 s⁻¹ if that product, which can fall back, is used up at once. On H-covered Co part of that reaction's way has no calculated top, so the rate may be too high. On H-covered Co every H is taken to stay, but some may leave as H₂ at this temperature, and the uptake at the freed atoms, which is left out, could be far faster and so overturn any lead of the other face's. On SiO₂ the precursor is taken up by reacting (O–H* + HfCl₄ → O–HfCl₃* + HCl), at about 10^4 s⁻¹. Its calculated uptake is at least tenfold faster on SiO₂ by all 3 methods."}, "run_times": {"about": "Measured hours of all the calculations that this pair draws on, most of which other records share. A card is a GPU.", "programs": ["dft", "dft", "PET-MAD-S 1.6.0", "PET-OMat-S 1.0.0", "simple-dftd3 1.7"], "r²SCAN+rVV10": {"core_hours": 210.61}, "rev-vdW-DF2": {"core_hours": 11.49}, "optB88-vdW": {"core_hours": 5.71}, "HSE06-D3(BJ)": {"core_hours": 0.09, "card_hours": 0.02}, "ωB97M-V": {"core_hours": 0.2, "card_hours": 0.05}, "searches, and other runs": {"core_hours": 68.58, "card_hours": 0.03}}}